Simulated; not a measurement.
{"formula": "Rb7Au4H", "space_group": "C2/m", "property": "electric field gradients and quadrupole couplings", "method": {"name": "r²SCAN", "program": "dft", "known_error": "These runs use's own PAW data, which differ from the ground state's."}, "notes": ["The gradients are for atoms at rest. Vzz is the tensor's principal value of largest size. A coupling is the size of eQVzz/h, for the isotope's tabulated quadrupole moment Q (Stone, IAEA, INDC(NDS)-0833, 2021). A site's number counts its element's sites in the structure's order.", "Spin–orbit coupling is left out, which can move the gradients at and beside Au. In our tests it moved some heavy elements' by next to nothing, and Bi's in Bi₂Se₃ by over half.", "Our tests had no ²H."], "caution": "Some of these results are doubtful; see the notes after them.", "values": {"sites": {"Rb1": {"Vzz_1e21_V_per_m2": -9.13, "asymmetry": 0.24, "isotope": "87Rb", "quadrupole_coupling_size_MHz": 29.5, "highest_NQR_line_MHz": 14.9}, "Rb2": {"Vzz_1e21_V_per_m2": -2.7, "asymmetry": 0.05, "isotope": "87Rb", "quadrupole_coupling_size_MHz": 8.72, "highest_NQR_line_MHz": 4.36}, "Rb3": {"Vzz_1e21_V_per_m2": -0.92, "asymmetry": 0.48, "isotope": "87Rb", "quadrupole_coupling_size_MHz": 2.97, "highest_NQR_line_MHz": 1.54}, "Rb4": {"Vzz_1e21_V_per_m2": 2.36, "asymmetry": 0.43, "isotope": "87Rb", "quadrupole_coupling_size_MHz": 7.63, "highest_NQR_line_MHz": 3.93}, "Au1": {"Vzz_1e21_V_per_m2": -16.5, "asymmetry": 0.33, "Vzz_axis": "towards a neighbouring Au", "isotope": "197Au", "quadrupole_coupling_size_MHz": 218, "highest_NQR_line_MHz": 111}, "Au2": {"Vzz_1e21_V_per_m2": -8.65, "asymmetry": 0.63, "Vzz_axis": "at 53° to its shortest bond (to Rb)", "isotope": "197Au", "quadrupole_coupling_size_MHz": 114, "highest_NQR_line_MHz": 60.9}, "H": {"Vzz_1e21_V_per_m2": 0.13, "asymmetry": 0.32, "isotope": "2H", "quadrupole_coupling_size_MHz": 0.0088, "highest_NQR_line_MHz": 0.0073}}}, "structure": {"cell": {"a": 21.745, "b": 5.246, "c": 8.691, "beta": 107.31}, "sites": [["Rb", "2a", 0, 0, 0], ["Rb", "4i", 0.2164, 0, 0.6634], ["Rb", "4i", 0.3755, 0, 0.0668], ["Rb", "4i", 0.435, 0, 0.6356], ["Au", "4i", 0.0524, 0, 0.6421], ["Au", "4i", 0.1679, 0, 0.2447], ["H", "2b", 0, 0.5, 0]], "relaxed_in": "r²SCAN", "starting_structure": "a calculated one from the Alexandria database"}, "ground_state": {"method": "r²SCAN", "program": "dft", "energy_above_hull_meV_per_atom": 34, "magnetic_order": "none"}, "notes_on_the_results": {"notes": ["At Au2, a coarser mesh of k-points changes the gradient by 7%.", "By Löwdin's projections in the DFT code, Au1's d orbitals hold 9.93 electrons, and dxy + dx²−y² − (dxz + dyz)/2 − dz² is +0.02, with z along the axis of Vzz; Au2's d orbitals hold 9.95 electrons, and dxy + dx²−y² − (dxz + dyz)/2 − dz² is 0.00, with z along the axis of Vzz. These counts move charge from anions to cations, so they compare only between sites with like neighbours, and to about 0.03 electron. A positive imbalance makes Vzz more positive, but uneven p orbitals, which aren't counted, often outweigh it.", "The gradient at Au1 and Au2 is less sure than the known error says. Those of linear gold(I) were 11 to 38% too small, and those of square-planar gold(III) up to 1.9 mm/s off, most of all where the measured one is near zero.", "At Rb1, Rb2, Rb3, Rb4 and H, a coarser mesh of k-points may change the gradient by up to a quarter, or by 0.04 × 10²¹ V/m² where it is small."]}, "run_times": {"this_property": ["r²SCAN single point with electric field gradients (12 atoms, 441 k-points): 2.5 min on 4 vCPUs (Intel Xeon).", "r²SCAN single point with electric field gradients on a coarser k-mesh as a check (12 atoms, 200 k-points): 52 s on 4 vCPUs (Intel Xeon).", "r²SCAN single point (12 atoms, 200 k-points): 15 s on 16 vCPUs (AMD EPYC).", "Together these used 17 vCPU-minutes."]}}